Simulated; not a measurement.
{"formula": "Cr2NiB2", "space_group": "Immm", "property": "lattice thermal conductivity", "of": {"temperature_K": 600}, "method": {"name": "the phonons' Boltzmann equation with three-phonon, four-phonon and isotope scattering but none by spins, and wave-like tunnelling between branches, on forces from r²SCAN", "program": "The DFT code, phono3py 4.13 and FourPhonon 1.3, with our own scripts for the force constants", "known_error": "In our test of r²SCAN near 300 K on 44 crystals that are bonded in three dimensions, it lay typically 13% above single crystals' measured values and 50% above polycrystals', and one in ten was off by a factor of 2. None of those was a metal or a magnet, or held hydrogen."}, "notes": ["The conductivity is a mean over directions, for the perfect lattice as it is at 0 K, whether or not that survives to this temperature.", "The force constants were fitted to the forces in 138 randomly displaced supercells, without the long-range forces of Born charges, for which the crystal's gap in r²SCAN is too narrow.", "The forces are those of the antiferromagnetic state that was calculated, at 0 K. Heat that the spins carry is left out, and so is their scattering of phonons. That scattering would lower the lattice's part, above all where the spins are disordered. In our test at 300 K, MnF₂, MnO and MnTe, and NiO and Fe₂O₃ with a U, came out at 0.7 to 1.4 times their measured conductivities, but Cr₂O₃ at 3.4 times.", "The strongest bonds set the cubic forces' share, which says little of a loosely held atom.", "The carriers' medians are weighted by the heat that each mode carries, and that of the free path needn't be the product of the other two. These medians follow whichever modes still carry the heat, so more scattering can raise them.", "Branches are counted from the lowest at each wavevector.", "The phonons' mesh has 2,618 wavevectors, and a listed mode's share of the heat is that of all its equivalent wavevectors together. The modes nearest Γ also stand for the longer waves that the mesh misses, so their shares, and those of the lowest frequencies, depend on the mesh.", "Tunnelling between branches is in the conductivity, and is left out of the shares of the heat and of the medians.", "The grains' walls are taken to scatter every phonon. The values by axis within one grain include tunnelling.", "The crystal is taken as perfectly ordered, and any mixing of its elements on one kind of site, as in a solid solution, would usually lower the conductivity, and greatly if their masses differ widely.", "The heat capacity and the diffusivity too are the vibrations' alone.", "Wavevectors q are in the reciprocal axes of the conventional cell.", "The remaining notes are on the crystal's structure and ground state.", "r²SCAN puts the magnetic metals Cr, Fe and Co too low in energy beside many of their compounds, so one that has been made can seem unstable, most of all where that element is among its competing phases.", "r²SCAN can choose the wrong magnetic order, or give one to a crystal that really has none."], "caution": "The crystal's structure or ground state is in some doubt; see the notes after the results.", "structure": {"cell": {"a": 2.968, "b": 4.452, "c": 6.874}, "sites": [["Cr", "4i", 0, 0, 0.2989], ["Ni", "2b", 0, 0.5, 0.5], ["B", "4g", 0, 0.3065, 0]], "relaxed_in": "r²SCAN", "starting_structure": "a guess, made by putting other elements into another crystal's structure, and relaxing or resizing it with learned potentials"}, "values": {"conductivity_W_per_m_K": 14, "conductivity_by_axis_W_per_m_K": {"a": 14, "b": 14, "c": 13}, "isotopically_pure_conductivity_W_per_m_K": 14, "conductivity_in_100_nm_grains_W_per_m_K": 10, "conductivity_by_axis_within_one_100_nm_grain_W_per_m_K": {"a": 10, "b": 10, "c": 9.3}, "frequency_below_which_heat_is_carried_in_100_nm_grains_cm-1": {"50%": 157, "90%": 257}, "percent_of_heat_by_the_lowest_three_branches_in_100_nm_grains": 81, "lattice_thermal_diffusivity_mm2_per_s": 3.3, "isochoric_heat_capacity_MJ_per_m3_K": 4.19, "heat_carriers": {"median_free_path_nm": 27, "median_speed_km_per_s": 4.6, "median_lifetime_ps": 5.1, "percent_of_heat_capacity_that_carries_half_the_heat": 1.4}, "frequency_below_which_heat_is_carried_cm-1": {"50%": 137, "90%": 244}, "percent_of_heat_by_frequency_cm-1": {"0 to 100": 32, "100 to 150": 24, "150 to 200": 25, "200 to 250": 11, "250 to 300": 6, "over 300": 2}, "percent_of_heat_by_branch": {"1": 27, "2": 24, "3": 34, "4": 4, "5": 2, "6": 3, "7 to 15": 5}, "modes_that_carry_the_most_heat": [{"branch": 3, "at": "q = (0, 1/11, 0)", "equivalent_wavevectors": 2, "frequency_cm-1": 58, "speed_km_per_s": 8.4, "lifetime_ps": 36, "percent_of_heat": 2.4}, {"branch": 3, "at": "q = (1/17, 0, 0)", "equivalent_wavevectors": 2, "frequency_cm-1": 53, "speed_km_per_s": 7.8, "lifetime_ps": 42, "percent_of_heat": 2.4}, {"branch": 3, "at": "q = (0, 0, 1/7)", "equivalent_wavevectors": 2, "frequency_cm-1": 50, "speed_km_per_s": 7.2, "lifetime_ps": 45, "percent_of_heat": 2.3}, {"branch": 3, "at": "q = (1/17, 0, 1/7)", "equivalent_wavevectors": 4, "frequency_cm-1": 82, "speed_km_per_s": 8.3, "lifetime_ps": 14, "percent_of_heat": 1.6}, {"branch": 1, "at": "q = (0, 1/11, 1/7)", "equivalent_wavevectors": 4, "frequency_cm-1": 50, "speed_km_per_s": 5.1, "lifetime_ps": 30, "percent_of_heat": 1.3}, {"branch": 3, "at": "q = (1/17, 1/11, 0)", "equivalent_wavevectors": 4, "frequency_cm-1": 82, "speed_km_per_s": 8.3, "lifetime_ps": 11, "percent_of_heat": 1.3}, {"branch": 3, "at": "q = (1/17, 1/11, 1/7)", "equivalent_wavevectors": 8, "frequency_cm-1": 98, "speed_km_per_s": 8.0, "lifetime_ps": 6.8, "percent_of_heat": 1.2}, {"branch": 2, "at": "q = (1/17, 1/11, 1/7)", "equivalent_wavevectors": 8, "frequency_cm-1": 63, "speed_km_per_s": 5.2, "lifetime_ps": 13, "percent_of_heat": 1.0}], "heat_capacity_weighted_anharmonic_linewidth_percent_of_frequency": 1.6, "cubic_forces_at_classical_thermal_displacements_percent_of_harmonic": 19, "four_phonon_percent_of_heat_carrying_phonons_scattering": 6, "tunnelling_percent_of_conductivity": 1}, "ground_state": {"method": "r²SCAN", "program": "dft", "energy_above_hull_meV_per_atom": 7, "magnetic_order": "antiferromagnetic"}, "notes_on_the_results": {"notes": ["The conductivity would be 8% higher without four-phonon scattering, and unchanged in the relaxation-time approximation.", "Our own correction for the longest sound waves, which phono3py's mesh samples poorly, gives 9% of the conductivity.", "By the fitted force constants, the lowest optical mode at Γ is 231 cm⁻¹, moving the atoms mostly along b, with 94% of its kinetic energy on Cr; and the lowest mode of the waves that double the cell, at q = (1/2, 1/2, 0), is 122 cm⁻¹, with 79% of its kinetic energy on Ni and 15% on B. A mode can be low because its atoms are heavy, so these shares needn't show which atom is held most loosely.", "A separate calculation of its harmonic spectrum, by frozen waves, found no imaginary mode at its own wavevectors.", "The remaining notes are on the crystal's structure and ground state.", "Calculated moments can open a gap as narrow as this crystal's in one that is really a metal, as r²SCAN's do in TaSe₂, though a real gap may also be wider."]}, "run_times": {"this_property": ["Drawing of randomly displaced supercells: 2 s on 4 vCPUs (AMD EPYC).", "r²SCAN single point, 142 runs (spin-polarised): from 10 s (20 atoms, 90 k-points) to 84 s (30 atoms, 160 k-points) on 16 vCPUs, summing to 63 min.", "phono3py and FourPhonon, phonon Boltzmann transport with three-phonon scattering and randomly sampled four-phonon processes, after a fit of force constants to given forces (5 atoms, 2,618 three-phonon q-points): 6.1 min on 16 vCPUs (AMD EPYC).", "Together these used 19 vCPU-hours."]}}